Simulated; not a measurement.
{"formula": "FePd8Al2", "space_group": "C2/m", "property": "plasma frequency and Fermi velocity", "method": {"name": "r²SCAN", "program": "The DFT code and BoltzTraP2 26.3.1", "known_error": "In our tests on 28 metals, its plasma frequencies missed the measured ones by 13% in the median and were mostly too high, most of all in the magnets Fe and FeSn, at 1.7 and 2.6 times the measured."}, "notes": ["BoltzTraP2 interpolated the bands from 7774 irreducible k-points. The sums over the Fermi surface are at 300 K, without spin–orbit coupling. The plasma frequency is Drude's, unscreened. All electrons are taken to have one mean free path λ, which isn't calculated. Correlations that make electrons heavier are left out.", "These are the figures of the magnetic order that is given, and can change much with that order.", "The remaining notes are on the crystal's structure and ground state.", "r²SCAN puts the magnetic metals Cr, Fe and Co too low in energy beside many of their compounds, so one that has been made can seem unstable, most of all where that element is among its competing phases.", "r²SCAN can give a metal moments that are too large, or that the real one lacks, and can choose the wrong order."], "structure": {"cell": {"a": 13.496, "b": 4.059, "c": 6.181, "beta": 109.54}, "sites": [["Fe", "2a", 0, 0, 0], ["Pd", "4i", 0.105, 0, 0.4618], ["Pd", "4i", 0.1753, 0, 0.9299], ["Pd", "4i", 0.3453, 0, 0.7848], ["Pd", "4i", 0.4607, 0, 0.2651], ["Al", "4i", 0.284, 0, 0.3438]], "relaxed_in": "r²SCAN", "starting_structure": "a calculated one from the Alexandria database"}, "values": {"plasma_frequency_eV": 4.43, "rms_fermi_velocity_1e5_m_per_s": 4.87, "resistivity_times_mean_free_path_1e-16_ohm_m2": 14.6, "lowest_plasma_frequency_eV": 4.03, "highest_plasma_frequency_eV": 4.63, "resistivity_times_mean_free_path_along_best_axis_1e-16_ohm_m2": 13.4, "resistivity_times_mean_free_path_along_worst_axis_1e-16_ohm_m2": 15.8, "spin_polarisation_of_current_percent": 48}, "ground_state": {"method": "r²SCAN", "program": "dft", "energy_above_hull_meV_per_atom": 35, "magnetic_order": "ferromagnetic"}, "notes_on_the_results": {"notes": ["The plasma frequency is 4.63 eV at 18° from a, 4.61 at 18° from the normal to the ab plane and 4.03 along b, with a root mean square of 4.43.", "The resistivity times λ is 13.4 × 10⁻¹⁶ Ω m² along c, 14.9 along b and 15.8 normal to the bc plane, with a harmonic mean of 14.6.", "The mean plasma frequency is 3.81 eV for the majority spin and 2.27 eV for the minority spin, which add in squares. In these sums the two spins have 0.16 and 0.30 states per eV and atom, with root-mean-square velocities of 7.13 and 3.08 × 10⁵ m/s. With one relaxation time, the current's spin polarisation is 48%, in favour of the majority spin."]}, "run_times": {"this_property": ["r²SCAN single point with band energies, 35 runs (11 atoms, 576 k-points, spin-polarised): from 27 s (bands at 146 k-points) to 57 s (bands at 320 k-points) on 16 vCPUs, summing to 24 min.", "BoltzTraP2, band interpolation and Boltzmann transport, 4 runs (11 atoms, 13 bands): from 14 s (146 irreducible k-points) to 64 s (2,831 irreducible k-points) on 4 vCPUs (AMD EPYC), summing to 1.9 min.", "BoltzTraP2, band interpolation and Boltzmann transport (11 atoms, 13 bands, 7,774 irreducible k-points): 3.0 min on 32 vCPUs (AMD EPYC).", "Together these used 8.3 vCPU-hours."]}}